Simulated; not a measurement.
{"formula": "ScGeTaO6", "space_group": "P4_2nm", "property": "piezoelectric response", "method": {"name": "r²SCAN, from the Berry phases and stresses of strained cells, the Born charges and the vibrations at Γ, at 0 K", "program": "dft", "known_error": "In our tests of r²SCAN on three crystals like wurtzite, d₃₃ was 2 to 20% from the measured one, and a soft crystal's coefficients, or those whose electrons' and atoms' parts largely cancel, can be much further off."}, "notes": ["The coefficients are the independent ones of one domain, in Voigt's notation, with x along a and y in the plane of a and b. e is for a held strain, and d for a free crystal. Both change sign in the inverted crystal.", "The values leave out spin–orbit coupling.", "The remaining notes are on the crystal's structure and ground state.", "The gap in r²SCAN is typically 20 to 30% too narrow, by our tests."], "caution": "Some of these results are doubtful; see the notes after them.", "values": {"largest_longitudinal_e_C_per_m2": 0.85, "largest_longitudinal_d_pC_per_N": 3.0, "largest_shear_d_pC_per_N": 6.5, "size_of_hydrostatic_d_pC_per_N": 2.6, "largest_longitudinal_g_mV_m_per_N": 14.0, "largest_thickness_coupling_k2_percent": 0.9, "largest_shear_thickness_coupling_k2_percent": 2.0, "largest_clamped_film_e31f_C_per_m2": 0.78, "largest_harvesting_figure_GPa": 2.8, "e_C_per_m2": {"e15": 0.7, "e31": 0.67, "e33": 0.25}, "d_pC_per_N": {"d15": 6.5, "d31": 1.5, "d33": -0.4}, "elastic_constants_GPa": {"C11": 298, "C12": 188, "C13": 148, "C33": 494, "C44": 107, "C66": 219}}, "structure": {"cell": {"a": 4.649, "c": 9.135}, "sites": [["Sc", "2a", 0, 0, 0], ["Ge", "2a", 0, 0, 0.3303], ["Ta", "2a", 0, 0, 0.6673], ["O", "4c", 0.1836, 0.1836, 0.4898], ["O", "4c", 0.1962, 0.1962, 0.178], ["O", "4c", 0.208, 0.208, 0.8192]], "relaxed_in": "r²SCAN", "starting_structure": "a calculated one from the Alexandria database"}, "ground_state": {"method": "r²SCAN", "program": "dft", "energy_above_hull_meV_per_atom": 57, "magnetic_order": "none"}, "notes_on_the_results": {"notes": ["The longitudinal e is largest in size along any direction 52° from c, at +0.85 C/m². Of that, 0.00 comes from the electrons with the atoms held, and +0.85 from the atoms' shifts.", "A plate's most nearly longitudinal thickness vibration has a coupling k² of up to 0.9%, with the plate's normal along (x, y, z) = (0.84, 0.00, 0.54). Along it, the static permittivity with the cell held is 24.0, and the stiffness against stretching is 343 GPa. A shear thickness vibration's k² is up to 2.0%, with the normal along any direction normal to c. Its motion is along (x, y, z) = (0.00, 0.00, 1.00) if the normal lies along x, with an e of 0.70 C/m² in size and a stiffness at zero field of 107 GPa. The static permittivity along that normal is 25.3.", "In a film that its substrate holds in the plane, the transverse coefficient e₃₁,f, which is the charge on its faces for a stretch in the plane, is up to 0.78 C/m² in size, with the film's normal along (x, y, z) = (0.90, 0.00, 0.44). With that normal, e₃₁,f is −0.78 C/m² for a stretch along (x, y, z) = (−0.44, 0.00, 0.90), against −0.05 for one across that. Of the −0.78, +0.02 comes from the electrons with the atoms held, and −0.80 from the atoms' shifts. The harvesting figure e₃₁,f²/ε is up to 2.8 GPa, with the normal along (x, y, z) = (0.89, 0.00, 0.45), where the film's relative permittivity is 24.6.", "In size, the largest longitudinal d is 3.0 pC/N, along any direction 56° from c. The largest voltage coefficient g of a plate with electrodes on its faces, which is d over the free crystal's permittivity, both along its normal, is 14.0 mV m/N, along any direction 54° from c. The largest shear coefficient of any cut is 6.5 pC/N in size, with the field along any direction normal to c, and the shear in a plane that contains the field. The hydrostatic coefficient, which is the polarisation that an equal pressure on all sides gives, is 2.6 pC/N in size. For a field along the polar axis, in whichever sense gives the larger result, the least of the three principal strain coefficients is −0.4 pC/N. That is no further from zero than its error of 0.8 pC/N, so its sign isn't settled."]}, "run_times": {"this_property": ["r²SCAN DFPT Γ-point phonons, permittivity and Born charges with their ground state (18 atoms, 64 k-points, further k-points of its own for the field's response): 32 s on 16 vCPUs (AMD EPYC).", "r²SCAN single point with Berry-phase polarisation, 5 runs (18 atoms, 108 k-points): 18 to 30 s each on 4 vCPUs (AMD EPYC), summing to 1.9 min.", "Together these used 16 vCPU-minutes."]}}